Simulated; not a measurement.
{"formula": "Ti2Mn", "space_group": "Cmcm", "property": "relaxed structure and formation energy", "method": {"name": "r²SCAN", "program": "dft", "known_error": "On magnetic metals in our tests, it missed measured formation enthalpies by 0.08 eV per atom and volumes by 2% on average. Its competing phases and elements may have used any of our builds. Put on one zero, their energies agreed within 0.13 meV per atom in nine of ten, but about one magnetic run in fifty ended in another state."}, "notes": ["A learned potential took the relaxation's first steps, and DFT finished it. No distortion of lower symmetry was looked for, except any that an order of spins or orbitals brings, so the crystal may be unstable against one.", "The hull is built from a list of measured and predicted phases of these elements, in the same method. Most of those were relaxed by a learned potential and then loosely by DFT, which in a few left the potential's cell as it was.", "In our tests the cohesive energies of 22 transition metals missed by 0.4 eV per atom on average, and a compound carries its elements' errors in proportion.", "The states at the Fermi level are averaged over about 0.1 eV.", "A label such as Ti1 counts that element's sites, in the structure's order.", "The formation energy is relative to ω-Ti (lower in r²SCAN than its usual form) and antiferromagnetic δ-Mn (lower in r²SCAN than its usual form)."], "caution": "Some of these results are doubtful; see the notes after them.", "values": {"formation_energy_eV_per_atom": -0.063, "energy_above_hull_meV_per_atom": 19, "cohesive_energy_eV_per_atom": 4.26, "band_gap_eV": 0.0, "states_at_fermi_level_per_eV_per_atom": 0.77, "unenhanced_sommerfeld_coefficient_mJ_per_K2_per_mol_of_atoms": 1.82, "density_g_per_cm3": 5.73, "volume_Å3_per_atom": 14.55, "magnetic_order": "antiferromagnetic", "kind_of_order_is_decided_in_this_method": true, "net_moment_μB_per_formula_unit": 0.0, "dimensions_of_bonding": 3, "is_polar": false, "nearest_neighbours_Å": {"Ti–Mn": 2.44}, "neighbours": {"Ti1": "6 Mn (2 at 2.49 and 4 at 2.69 Å) and 8 Ti at 2.95 to 3.02 Å", "Ti2": "2 Mn at 2.44 Å (77° apart) and 10 Ti at 2.76 to 3.02 Å", "Mn": "8 Ti (2 at 2.44, 2 at 2.49 and 4 at 2.69 Å) and 4 Mn (2 at 3.00 and 2 at 3.02 Å)"}, "lowest_mixture_of_other_formulas": [{"formula": "TiMn", "space_group": "Pm-3m", "share_of_atoms": 0.667, "formation_energy_eV_per_atom": -0.124, "structure_is_by_analogy": true}, {"formula": "Ti", "share_of_atoms": 0.333}], "energy_above_that_mixture_meV_per_atom": 19}, "structure": {"cell": {"a": 3.022, "b": 13, "c": 4.443}, "sites": [["Ti", "4c", 0, 0.0747, 0.25], ["Ti", "4c", 0, 0.775, 0.25], ["Mn", "4c", 0, 0.4223, 0.25]], "relaxed_in": "r²SCAN", "before_relaxation": {"source": "a calculated one from the Open Quantum Materials Database", "space_group": "Cmcm", "cell": {"a": 3.015, "b": 12.926, "c": 4.422}, "sites": [["Ti", "4c", 0, 0.0747, 0.25], ["Ti", "4c", 0, 0.7742, 0.25], ["Mn", "4c", 0, 0.4208, 0.25]]}}, "notes_on_the_results": {"notes": ["Another structure of this formula, one built by analogy with a form of Ti₂Ni, in space group Fd-3m, lies 2 meV per atom above the crystal, which counts as a tie, and its volume is about 8% larger.", "The relaxed crystal is itself among the listed phases, one from OQMD.", "DFT often gives a metal weak moments that the real one lacks, so this one's may not be real."]}, "run_times": {"relaxation_and_ground_state": ["The learned potential PET-OMat, first guess at the structure, which DFT may not use (6 atoms): 8 s on 4 vCPUs (AMD EPYC).", "r²SCAN single point, 13 runs (6 atoms): from 9 s (560 k-points, light settings) to 37 s (560 k-points, spin-polarised, light settings) on 4 vCPUs (AMD EPYC), summing to 4.5 min.", "r²SCAN single point, 9 runs (spin-polarised): from 10 s (12 atoms, 280 k-points, light settings) to 25 s (12 atoms, 324 k-points, light settings) on 16 vCPUs (AMD EPYC), summing to 2.4 min.", "r²SCAN relaxation, 5 runs (spin-polarised): from 9 s (6 atoms, 450 k-points, 3 steps) to 37 s (12 atoms, 560 k-points, 6 steps) on 16 vCPUs (AMD EPYC), summing to 96 s.", "r²SCAN relaxation (6 atoms, 450 k-points, 6 steps): 19 s on 4 vCPUs (AMD EPYC).", "r²SCAN single point, 4 runs (6 atoms, spin-polarised, light settings): from 39 s (480 k-points) to 3.0 min (560 k-points) on 4 vCPUs (AMD EPYC), summing to 6.9 min.", "r²SCAN single point, 8 runs (12 atoms, spin-polarised, light settings): from 67 s (280 k-points) to 3.9 min (240 k-points) on 16 vCPUs (AMD EPYC), summing to 15 min.", "r²SCAN single point with band energies (12 atoms, 560 k-points, bands at 252 k-points, spin-polarised): 28 s on 16 vCPUs (AMD EPYC).", "Together these used 5.9 vCPU-hours."]}}